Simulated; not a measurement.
{"formula": "LiBaNpO5", "space_group": "C2/c", "property": "effective masses", "method": {"name": "r²SCAN without spin–orbit coupling or phonons, as the bare bands' conductivity masses, averaged over each edge's carriers at 300 K", "program": "The DFT code and BoltzTraP2 26.3.1"}, "notes": ["A carrier's mass is the harmonic mean over directions.", "The distance to the next band is the least at one k-point, among the states within 0.1 eV of the edge.", "A density-of-states mass gives the effective density of states at 300 K, and can lie under the conductivity mass where a band isn't parabolic.", "Values are capped at 50 mₑ. A heavier mass is only rough, and the interpolation's noise can make it far too light.", "In reality an actinide's 5f bands are much changed by spin–orbit coupling and by correlation, which are left out, so the figures for any edge that is made of them are only a rough guide.", "Coordinates of k are in the reciprocal axes of the conventional cell.", "The remaining notes are on the crystal's structure and ground state.", "Where empty 5f levels set the gap, that in r²SCAN can be far narrower than a hybrid functional's, and we haven't tested it against measurement.", "With spin–orbit coupling a gap in r²SCAN is usually too narrow, so it needn't be nearer the real one than the gap without."], "caution": "Some of these results are doubtful; see the notes after them.", "structure": {"cell": {"a": 7.135, "b": 9.743, "c": 8.055, "beta": 113.21}, "sites": [["Li", "4e", 0, 0.306, 0.25], ["Ba", "4e", 0, 0.6673, 0.25], ["Np", "4a", 0, 0, 0], ["O", "4e", 0, 0.9324, 0.25], ["O", "8f", 0.0866, 0.1881, 0.0878], ["O", "8f", 0.2165, 0.4447, 0.4136]], "relaxed_in": "r²SCAN", "starting_structure": "a calculated one from the Alexandria database"}, "values": {"electron_mass_mₑ": "over 50", "electron_masses_by_direction_mₑ": {"along c": "over 50", "normal to the bc plane": "over 50", "along b": "over 50"}, "electron_density_of_states_mass_mₑ": 41, "effective_density_of_conduction_states_at_300_K_per_cm3": 6.6e+21, "conduction_bottom_at": "zone-boundary point k = (0, 1, 0)", "distance_to_the_next_conduction_band_eV": 0.0, "hole_mass_mₑ": 2.1, "hole_masses_by_direction_mₑ": {"at 3° from the normal to the bc plane": 1.2, "along b": 2.4, "at 3° from c": 5.7}, "hole_density_of_states_mass_mₑ": 2.5, "effective_density_of_valence_states_at_300_K_per_cm3": 9.7e+19, "valence_top_at": "zone-boundary point k = (0, 1, 0)", "distance_to_the_next_valence_band_eV": 0.23}, "ground_state": {"method": "r²SCAN", "program": "dft", "energy_above_hull_meV_per_atom": 49, "magnetic_order": "none"}, "notes_on_the_results": {"notes": ["Electrons, whose edge lies at the zone-boundary point k = (0, 1, 0): 76 mₑ along c, 770 normal to the bc plane and 1300 along b, with a harmonic mean of 200. Their density-of-states mass, with all bands and valleys, is 40.9 mₑ. At the edge's own wavevector, the next band lies 0.04 eV higher. Among the states within 0.1 eV of the edge, that vertical distance falls to zero.", "The gap of these bands, 1.27 eV, is well under HSE06's with spin–orbit coupling, 2.62, so their edges may be other states than the real ones, or have other shapes."], "on_the_method": {"known_error": "We have no test on bands as narrow as its electrons', whose masses depend strongly on the functional, and whose real carriers often hop as small polarons."}}, "run_times": {"this_property": ["r²SCAN single point with band energies, 5 runs (16 atoms, 45 k-points): from 10 s (bands at 72 k-points) to 52 s (bands at 320 k-points) on 16 vCPUs (Intel Xeon), summing to 2.3 min.", "r²SCAN single point with band energies (16 atoms, 45 k-points, bands at 1 k-point): 20 s on 4 vCPUs (Intel Xeon).", "BoltzTraP2, band interpolation and Boltzmann transport (16 atoms, 6 bands, 446 irreducible k-points): 8 s on 4 vCPUs (Intel Xeon).", "Together these used 38 vCPU-minutes."]}}